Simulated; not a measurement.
{"formula": "La8InAl2", "space_group": "Immm", "property": "plasma frequency and Fermi velocity", "method": {"name": "r²SCAN", "program": "The DFT code and BoltzTraP2 26.3.1", "known_error": "In our tests on 28 metals, its plasma frequencies missed the measured ones by 13% in the median and were mostly too high, most of all in the magnets Fe and FeSn, at 1.7 and 2.6 times the measured."}, "notes": ["BoltzTraP2 interpolated the bands from 5617 irreducible k-points. The sums over the Fermi surface are at 300 K, without spin–orbit coupling. The plasma frequency is Drude's, unscreened. All electrons are taken to have one mean free path λ, which isn't calculated. Correlations that make electrons heavier are left out."], "values": {"plasma_frequency_eV": 2.32, "rms_fermi_velocity_1e5_m_per_s": 2.54, "resistivity_times_mean_free_path_1e-16_ohm_m2": 24.7, "lowest_plasma_frequency_eV": 2.25, "highest_plasma_frequency_eV": 2.43, "resistivity_times_mean_free_path_along_best_axis_1e-16_ohm_m2": 22.6, "resistivity_times_mean_free_path_along_worst_axis_1e-16_ohm_m2": 26.0}, "structure": {"cell": {"a": 5.11, "b": 8.814, "c": 15.639}, "sites": [["La", "4g", 0, 0.3319, 0], ["La", "4i", 0, 0, 0.1513], ["La", "8l", 0, 0.2238, 0.3451], ["In", "2b", 0, 0.5, 0.5], ["Al", "4j", 0.5, 0, 0.3053]], "relaxed_in": "r²SCAN", "starting_structure": "a calculated one from the Alexandria database"}, "ground_state": {"method": "r²SCAN", "program": "dft", "energy_above_hull_meV_per_atom": 68, "magnetic_order": "none"}, "notes_on_the_results": {"notes": ["The plasma frequency is 2.43 eV along c, 2.29 along a and 2.25 along b, with a root mean square of 2.32. On their own k-mesh, these sums have 1.02 states per eV and atom at the Fermi level.", "The resistivity times λ is 22.6 × 10⁻¹⁶ Ω m² along c, 25.8 along a and 26.0 along b, with a harmonic mean of 24.7."]}, "run_times": {"this_property": ["r²SCAN single point with band energies, 15 runs (11 atoms, 135 k-points): from 13 s (bands at 50 k-points) to 79 s (bands at 1,404 k-points) on 16 vCPUs (AMD EPYC), summing to 11 min.", "BoltzTraP2, band interpolation and Boltzmann transport, 5 runs (11 atoms): from 4 s (11 bands, 50 irreducible k-points) to 33 s (12 bands, 1,874 irreducible k-points) on 4 vCPUs, summing to 55 s.", "BoltzTraP2, band interpolation and Boltzmann transport (11 atoms, 12 bands, 5,617 irreducible k-points): 1.9 min on 32 vCPUs (AMD EPYC).", "Together these used 4.1 vCPU-hours."]}}